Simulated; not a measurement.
{"formula": "AgCu6VMo5O24", "space_group": "P1", "property": "magnetic ground state among collinear orders", "method": {"name": "r²SCAN", "program": "dft", "known_error": "On insulators without a U in our tests, it told rightly whether a magnet has a net moment or is an antiferromagnet in 124 of 135, missed measured ordered moments by 0.4 μB on average, and gave an order to 9 of 22 that really have none. Its competing phases and elements may have used any of our builds. Put on one zero, their energies agreed within 0.13 meV per atom in nine of ten, but about one magnetic run in fifty ended in another state."}, "notes": ["The moments are spins alone, and a site's is that within a sphere whose radius is about 0.4 of its atom's shortest bond.", "A label such as Cu1 counts that element's sites, in the structure's order.", "r²SCAN binds monovalent Cu in oxides too weakly against divalent Cu and the metal, by about 0.1 eV for each Cu atom in our test against measurement. So it makes Cu₂O unstable against CuO and Cu, though the real one is stable."], "caution": "Some of these results are doubtful; see the notes after them.", "structure": {"cell": {"a": 6.732, "b": 8.471, "c": 9.84, "alpha": 102.31, "beta": 103.68, "gamma": 101.2}, "sites": [["Ag", "1a", 0.0157, 0.0011, 0.0139], ["Cu", "1a", 0.0596, 0.7169, 0.5344], ["Cu", "1a", 0.2586, 0.7827, 0.2861], ["Cu", "1a", 0.3759, 0.4588, 0.1094], ["Cu", "1a", 0.6254, 0.5516, 0.9054], ["Cu", "1a", 0.7646, 0.248, 0.7538], ["Cu", "1a", 0.962, 0.3138, 0.5095], ["V", "1a", 0.1157, 0.6, 0.8523], ["Mo", "1a", 0.2414, 0.1755, 0.7791], ["Mo", "1a", 0.4124, 0.2413, 0.3966], ["Mo", "1a", 0.6038, 0.7893, 0.6359], ["Mo", "1a", 0.7784, 0.8522, 0.2583], ["Mo", "1a", 0.8995, 0.4194, 0.1748], ["O", "1a", 0.0176, 0.2523, 0.6915], ["O", "1a", 0.0945, 0.5939, 0.6756], ["O", "1a", 0.1476, 0.5448, 0.1682], ["O", "1a", 0.1551, 0.7913, 0.9473], ["O", "1a", 0.1907, 0.9672, 0.6926], ["O", "1a", 0.2438, 0.1936, 0.9605], ["O", "1a", 0.2429, 0.3033, 0.4969], ["O", "1a", 0.3188, 0.0225, 0.3141], ["O", "1a", 0.337, 0.523, 0.9288], ["O", "1a", 0.3446, 0.7343, 0.5107], ["O", "1a", 0.4148, 0.3506, 0.263], ["O", "1a", 0.4985, 0.2738, 0.7758], ["O", "1a", 0.5198, 0.755, 0.2592], ["O", "1a", 0.6013, 0.6805, 0.7683], ["O", "1a", 0.6699, 0.292, 0.5206], ["O", "1a", 0.6728, 0.4907, 0.0951], ["O", "1a", 0.6925, 0.0077, 0.7187], ["O", "1a", 0.7773, 0.7306, 0.5373], ["O", "1a", 0.7754, 0.8334, 0.0781], ["O", "1a", 0.8369, 0.061, 0.3466], ["O", "1a", 0.8659, 0.2185, 0.0759], ["O", "1a", 0.8732, 0.4821, 0.8667], ["O", "1a", 0.9129, 0.4197, 0.3552], ["O", "1a", 0.9955, 0.7619, 0.3391]], "relaxed_in": "r²SCAN", "starting_structure": "a calculated one from the Materials Project"}, "values": {"magnetic_order": "ferrimagnetic", "kind_of_order_is_decided_in_this_method": false, "net_moment_μB_per_formula_unit": 0.0, "site_moments_μB": {"Cu1": 0.68, "Cu2": -0.67, "Cu3": 0.68, "Cu4": -0.68, "Cu5": 0.66, "Cu6": -0.7, "O2": 0.07, "O7": -0.05, "O8": -0.05, "O10": 0.05, "O11": 0.03, "O12": 0.04, "O13": -0.05, "O15": -0.05, "O17": 0.04, "O18": 0.05, "O23": -0.05}, "list_of_orders": [{"order": "spins opposed in none of the Cu3–Cu4 pairs at 3.02 Å, all of the Cu5–Cu6 pairs at 3.09 Å, all of the Cu2–Cu3 pairs at 3.26 Å, all of the Cu1–Cu6 pairs at 3.29 Å and all at 5.27 Å", "energy_meV_per_magnetic_atom": -1.7}, {"order": "spins opposed in all of the Cu3–Cu4 pairs at 3.02 Å, all of the Cu5–Cu6 pairs at 3.09 Å, all of the Cu2–Cu3 pairs at 3.26 Å, none of the Cu1–Cu6 pairs at 3.29 Å and all at 5.27 Å", "energy_meV_per_magnetic_atom": -1.7}, {"order": "spins opposed in all of the Cu3–Cu4 pairs at 3.02 Å, all of the Cu5–Cu6 pairs at 3.09 Å, none of the Cu2–Cu3 pairs at 3.26 Å, all of the Cu1–Cu6 pairs at 3.29 Å and all at 5.27 Å", "energy_meV_per_magnetic_atom": -1.7}, {"order": "the ground state's order (spins opposed in all of the Cu3–Cu4 pairs at 3.02 Å, all of the Cu5–Cu6 pairs at 3.09 Å, all of the Cu2–Cu3 pairs at 3.26 Å, all of the Cu1–Cu6 pairs at 3.29 Å and all at 5.27 Å)", "energy_meV_per_magnetic_atom": -1.6}, {"order": "parallel spins", "energy_meV_per_magnetic_atom": 0}]}, "ground_state": {"method": "r²SCAN", "program": "dft", "energy_above_hull_meV_per_atom": 13}, "notes_on_the_results": {"notes": ["By their coarse meshes of k-points, the list's energies can be several meV off.", "The magnetic order is undecided, since the lowest states are too close to rank with confidence. One of them has a net moment of 2.0 μB per formula unit, and the values are for another. Its opposed Cu moments are equal, as in an antiferromagnet, and it counts as ferrimagnetic only because no symmetry relates their sites. Spins are opposed in all of the Cu3–Cu4 pairs at 3.04 Å and in all of the Cu5–Cu6 pairs at 3.11 Å.", "No state is clearly lower than this one, of those found from 48 collinear starts. The list's distances and energies, per Cu, are from rougher runs with fewer k-points, on the structure relaxed from parallel spins. With the two compared states relaxed and with the full k-points, this state lies 2.1 meV per Cu below parallel spins. The order that is lowest in the list has no final run to set against this one, so the pattern of the opposed spins is in doubt. In the rougher runs, an opposed order at −1.7 meV per Cu has a gap in r²SCAN that is 0.18 eV wider than parallel spins'. The list leaves out further states, from −1.7 up.", "Without a U, the gap in r²SCAN of a compound with moments on an open d shell can be several times too narrow."]}}